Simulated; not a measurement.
{"formula": "NaNbO3", "space_group": "R-3", "property": "electric field gradients and quadrupole couplings", "method": {"name": "r²SCAN", "program": "dft", "known_error": "In our tests on 74 crystals, 83 quadrupole couplings of various elements lay typically 10% from the measured ones, and within 25% four times in five, though small ones can be far off."}, "notes": ["The gradients are for atoms at rest. Vzz is the tensor's principal value of largest size. A coupling is the size of eQVzz/h, for the isotope's tabulated quadrupole moment Q (Stone, IAEA, INDC(NDS)-0833, 2021).", "The remaining notes are on the crystal's structure and ground state.", "In a wide-gap oxide of Ti, V, Nb, Ta, Mo or W, the gap in r²SCAN is typically 0 to 15% below the measured edge of absorption, by our tests."], "caution": "Some of these results are doubtful; see the notes after them.", "values": {"sites": {"Na": {"Vzz_1e21_V_per_m2": -0.091, "asymmetry": 0.0, "Vzz_axis": "along c", "isotope": "23Na", "quadrupole_coupling_size_MHz": 0.229, "highest_NQR_line_MHz": 0.114}, "Nb": {"Vzz_1e21_V_per_m2": 5.0, "asymmetry": 0.0, "isotope": "93Nb", "quadrupole_coupling_size_MHz": 38.7, "highest_NQR_line_MHz": 6.44}, "O": {"Vzz_1e21_V_per_m2": -1.01, "asymmetry": 0.99, "isotope": "17O", "quadrupole_coupling_size_MHz": 0.626, "highest_NQR_line_MHz": 0.166}}}, "measured": ["Measured on NaNbO3 (Pmc21): field gradient asymmetry 0.7 (for Nb, give or take 0.1, by nuclear magnetic resonance).", "Measured on NaNbO3 (Pmc21): quadrupole coupling 2.1 MHz (for Na, for ²³Na, the larger of two sites, by nuclear magnetic resonance, on a sample made by solid-state synthesis).", "Measured on NaNbO3 (Pmc21): quadrupole coupling 20.3 MHz (for Nb, for ⁹³Nb, by nuclear magnetic resonance)."], "structure": {"cell": {"a": 5.342, "c": 15.54}, "sites": [["Na", "6c", 0, 0, 0.1421], ["Nb", "6c", 0, 0, 0.3518], ["O", "18f", 0.0109, 0.3964, 0.9278]], "relaxed_in": "r²SCAN", "starting_structure": "a measured one from the Crystallography Open Database"}, "ground_state": {"method": "r²SCAN", "program": "dft", "energy_above_hull_meV_per_atom": 0, "magnetic_order": "none"}, "notes_on_the_results": {"notes": ["Where the asymmetry is near 1, Vzz's sign and axis say little."]}, "run_times": {"this_property": ["r²SCAN single point with electric field gradients (10 atoms, 7×7×7 k-mesh): 9 s on 4 vCPUs (AMD EPYC)."]}}